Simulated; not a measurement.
{"formula": "Ti2Nb6Mo", "space_group": "P-1", "property": "electric field gradients and quadrupole couplings", "method": {"name": "r²SCAN", "program": "dft", "known_error": "In our tests on 74 crystals, 83 quadrupole couplings of various elements lay typically 10% from the measured ones, and within 25% four times in five, though small ones can be far off."}, "notes": ["The gradients are for atoms at rest. Vzz is the tensor's principal value of largest size. A coupling is the size of eQVzz/h, for the isotope's tabulated quadrupole moment Q (Stone, IAEA, INDC(NDS)-0833, 2021). A site's number counts its element's sites in the structure's order."], "caution": "Some of these results are doubtful; see the notes after them.", "values": {"sites": {"Ti": {"Vzz_1e21_V_per_m2": 1.04, "asymmetry": 0.48, "isotope": "49Ti", "quadrupole_coupling_size_MHz": 6.21, "highest_NQR_line_MHz": 1.3}, "Nb1": {"Vzz_1e21_V_per_m2": -2.03, "asymmetry": 0.9, "Vzz_axis": "at 81° to its shortest bond (to Nb)", "isotope": "93Nb", "quadrupole_coupling_size_MHz": 15.7, "highest_NQR_line_MHz": 2.44}, "Nb2": {"Vzz_1e21_V_per_m2": -3.11, "asymmetry": 0.65, "Vzz_axis": "at 79° to its shortest bond (to Nb)", "isotope": "93Nb", "quadrupole_coupling_size_MHz": 24.1, "highest_NQR_line_MHz": 3.87}, "Nb3": {"Vzz_1e21_V_per_m2": 1.21, "asymmetry": 0.79, "Vzz_axis": "at 82° to its shortest bond (to Mo)", "isotope": "93Nb", "quadrupole_coupling_size_MHz": 9.4, "highest_NQR_line_MHz": 1.48}, "Mo": {"Vzz_1e21_V_per_m2": 3.17, "asymmetry": 0.45, "isotope": "95Mo", "quadrupole_coupling_size_MHz": 1.69, "highest_NQR_line_MHz": 0.487}}}, "structure": {"cell": {"a": 2.828, "b": 7.027, "c": 8.149, "alpha": 101.11, "beta": 91.05, "gamma": 97.4}, "sites": [["Ti", "2i", 0.13, 0.3313, 0.5551], ["Nb", "2i", 0.2196, 0.6695, 0.112], ["Nb", "2i", 0.3596, 0.9995, 0.6666], ["Nb", "2i", 0.4246, 0.3262, 0.2199], ["Mo", "1a", 0, 0, 0]], "relaxed_in": "r²SCAN", "starting_structure": "a calculated one from the Alexandria database"}, "ground_state": {"method": "r²SCAN", "program": "dft", "energy_above_hull_meV_per_atom": 37, "magnetic_order": "none"}, "notes_on_the_results": {"notes": ["By Löwdin's projections, Nb1's d orbitals hold 4.39 electrons, and dxy + dx²−y² − (dxz + dyz)/2 − dz² is +0.05, with z along the axis of Vzz; Nb2's d orbitals hold 4.44 electrons, and dxy + dx²−y² − (dxz + dyz)/2 − dz² is +0.08, with z along the axis of Vzz; Nb3's d orbitals hold 4.43 electrons, and dxy + dx²−y² − (dxz + dyz)/2 − dz² is −0.04, with z along the axis of Vzz. These counts move charge from anions to cations, so they compare only between sites with like neighbours, and to about 0.03 electron. A positive imbalance makes Vzz more positive, but uneven p orbitals, which aren't counted, often outweigh it.", "At Ti and Mo, a coarser mesh of k-points may change the gradient by up to a quarter, or by 0.04 × 10²¹ V/m² where it is small.", "Where the asymmetry is near 1, Vzz's sign and axis say little."]}, "run_times": {"this_property": ["r²SCAN single point with electric field gradients, 2 runs (9 atoms): 35 s (1,216 k-points) and 72 s (2,880 k-points) on 16 vCPUs (AMD EPYC).", "r²SCAN single point (9 atoms, 612 k-points): 27 s on 16 vCPUs (AMD EPYC).", "Together these used 36 vCPU-minutes."]}}